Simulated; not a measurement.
{"what": "The passage of one Mo atom through monolayer 1H-TaS₂ with one S vacancy in the upper face.", "series": ["Metals through monolayer 1H-TaS₂ with one S vacancy in the upper face (the metal changes)", "Mo through openings in monolayer 1H-TaS₂ (the opening changes)", "Mo through sheets with one chalcogen vacancy in the upper face (the sheet changes)"], "method": "Plane-wave PAW DFT in our DFT code, with a smooth cutoff about 450 eV, Gaussian smearing of 0.1 eV, a dipole correction and a search for lower electronic states at each minimum and top. Structures, and every value that names no other method, are from rev-vdW-DF2 on a shifted 2×2 k-mesh, at its own lattice constant. The values of r²SCAN+rVV10, RPBE are single points at those structures, and not their own minima or saddles. RPBE has no dispersion. In our tests r²SCAN+rVV10 made cells of this sheet magnetic with no guest, which is probably false and makes that method's values noisy. Each value under energies includes the change that rev-vdW-DF2 gave on a shifted 4×4 k-mesh. The periodic cell is neutral, with one guest, and the sheet free-standing, with no substrate, metal film or field. Energies are static, with no zero-point or thermal terms, and with collinear spin and no spin–orbit coupling.", "search": "The learned potential PET-MAD-S 1.6 proposed the structures: it dropped the atom on up to ten spots of each face (or of one, where they're alike) and put it at 16 random places in the sheet, all within 2.5 Å of the defect's middle, and relaxed 14 ways through, of which 3 had their minima relaxed in DFT. The minima and tops given here were then relaxed in rev-vdW-DF2, with every atom free and the cell fixed, the tops by a climbing elastic band. The atom was also dropped into the widest channel, and straight over the potential's best landing, in rev-vdW-DF2 itself. The path is the lowest over all those hops, which may be joined through copies by symmetry. Hops that looked far lower than the highest weren't climbed. No path was tried on which the atom stays behind in place of one of the sheet's, so a lower route may exist.", "lab_check": "The barriers are unchecked, as we found no measured one for a metal's passage through a known opening. Against related measurements, mostly on supported sheets or bulk crystals, r²SCAN+rVV10 missed two of our marks. Taking a top under the free atom's energy plus 0.3 eV as passable, it gave 4 of 5 reported outcomes (3 of them inferred with DFT's help), but not the only one that was blocked, Au at bilayer silica. For K on graphene it gave a binding 46% (0.46 eV) stronger, and a height just over 7% lower, than those on graphite, against marks of 25% and 7%. It met our marks on 6 bond lengths in graphene's holes (1.2% off on average; 4 are EXAFS fits of N-doped carbon powders) and on adatoms' sites and magnetism (5 of 6 right, but not Co's site).", "known_errors": "The search can miss a lower path or minimum. A second one, with other random starts and twice the effort, moved 5 of 58 random cases' barriers by over 0.1 eV: one down by 0.4 eV (53%), and four up by 8 to 14%. Another learned potential led DFT to a barrier over 0.1 eV lower in 2 of 27 (by 4 to 5%), and to such a deeper minimum in 1 of 28 (by 7% of its binding). Cells about twice as large moved 10 barriers by 0.05 eV on average (1.5% of their mean, but 45% of the smallest), and their binding energies by up to 7%, though the cases that depend most on the k-mesh weren't among them. In 4 cases VASP, on the same structures, differed by up to 0.02 eV in the barrier (at most 8%) and up to 0.13 eV in the binding energy (29% of that one).", "definitions": "A minimum counts if the guest has pulled none of the sheet's atoms from its place and lies within 3.3 Å of the defect's axis, or else only where no other was found. A landing is the lowest such one that an atom dropped from that side relaxed into, which can lie within the sheet, or at which the proposed paths stopped at over 2.1 Å from the middle on that side, if the way from there has the same top. A barrier is the path's top over that landing, so it leaves out the energy to get away again afterwards. The binding energy is the free atom's and the empty sheet's, less that of the deepest minimum that counts, which needn't lie on the path. A height is over the sheet's middle plane, as that lies about the atom. The solid metal is bcc Mo.", "empty_sheet": {"cell": "Ta16S31", "unstrained_lattice_constant_A": 3.325, "faces_are_alike": false, "widest_straight_channel_radius_to_the_nuclei_A": 1.9, "cell_moment_muB": {"rev-vdW-DF2": 0.0, "r²SCAN+rVV10": 0.07, "RPBE": 0.0}, "work_function_of_the_upper_face_eV": 5.92, "about": "This is the lowest form that was found from starts near the plain cut. One whose atoms have hopped to other sites could be lower.", "largest_move_as_the_opening_relaxed_A": 0.66}, "free_atom_moment_muB": {"rev-vdW-DF2": 6.0, "r²SCAN+rVV10": 6.0, "RPBE": 6.0}, "outcome": "A trap lies on the path, out of which the atom has to climb about 2.2 eV in rev-vdW-DF2, more than the barrier from above. On the way from below the atom meets a trap, out of which it has to climb about 2.2 eV in rev-vdW-DF2, more than the barrier from that side.", "energies": {"barrier_from_above_eV": {"rev-vdW-DF2": 2.01, "r²SCAN+rVV10": 2.09, "RPBE": 2.24}, "barrier_from_below_eV": {"rev-vdW-DF2": 1.83, "r²SCAN+rVV10": 2.06, "RPBE": 1.95}, "binding_energy_eV": {"rev-vdW-DF2": 5.1, "r²SCAN+rVV10": 4.24, "RPBE": 3.91}, "top_over_the_free_atom_eV": {"rev-vdW-DF2": -2.87, "r²SCAN+rVV10": -1.83, "RPBE": -1.62}, "top_over_the_deepest_minimum_eV": {"rev-vdW-DF2": 2.23, "r²SCAN+rVV10": 2.41, "RPBE": 2.29}, "deepest_minimum_over_the_solid_metal_eV": {"rev-vdW-DF2": 1.66}, "top_over_the_solid_metal_eV": {"rev-vdW-DF2": 3.89}, "deepest_minimum_over_an_adatom_on_the_perfect_sheet_eV": {"rev-vdW-DF2": -0.09, "r²SCAN+rVV10": -0.42, "RPBE": -0.06}, "top_over_an_adatom_on_the_perfect_sheet_eV": {"rev-vdW-DF2": 2.14, "r²SCAN+rVV10": 1.99, "RPBE": 2.23}}, "agreement": {"barrier_from_above": "The 3 functionals span 0.23 eV (11% of rev-vdW-DF2's value), and agree on the sign.", "binding_energy": "The 3 functionals span 1.19 eV (23% of rev-vdW-DF2's value), and agree on the sign.", "top_over_the_free_atom": "The 3 functionals span 1.25 eV (44% of rev-vdW-DF2's value), and agree on the sign."}, "landing_from_above": {"height_A": 1.88, "nearest_neighbours_A": {"S": [2.37, 2.49], "Ta": [2.52, 2.64, 3.34, 3.38]}, "guest_hirshfeld_moment_muB": 0.0, "guest_bader_charge_e": 0.33, "largest_move_of_a_sheet_atom_A": 0.93, "cell_moment_muB": {"rev-vdW-DF2": 0.0, "r²SCAN+rVV10": 0.25, "RPBE": 0.0}, "work_function_of_the_upper_face_eV": 5.67}, "landing_from_below": {"height_A": -2.03, "nearest_neighbours_A": {"S": [2.32, 2.35, 2.36], "Ta": [2.71, 2.71, 3.16]}, "guest_hirshfeld_moment_muB": 0.0, "guest_bader_charge_e": 0.71, "largest_move_of_a_sheet_atom_A": 0.83, "cell_moment_muB": {"rev-vdW-DF2": 0.0, "r²SCAN+rVV10": 0.85, "RPBE": 0.0}, "work_function_of_the_upper_face_eV": 5.79}, "deepest_minimum": {"height_A": 1.36, "nearest_neighbours_A": {"S": [2.37, 2.49, 2.52], "Ta": [2.57, 2.7, 3.22, 3.39]}, "guest_hirshfeld_moment_muB": 0.0, "guest_bader_charge_e": 0.6, "largest_move_of_a_sheet_atom_A": 0.55, "cell_moment_muB": {"rev-vdW-DF2": 0.0, "r²SCAN+rVV10": 2.38, "RPBE": 0.0}, "work_function_of_the_upper_face_eV": 5.67}, "top_of_the_path": {"height_A": -0.92, "nearest_neighbours_A": {"S": [2.36, 2.42, 2.45, 2.48], "Ta": [2.67, 2.72, 2.96, 3.34]}, "guest_hirshfeld_moment_muB": 0.0, "guest_bader_charge_e": 0.81, "sheet_bonds_opened": ["S–Ta from 2.38 to 3.67 Å", "S–Ta from 2.50 to 4.83 Å"], "sheet_bonds_made": ["S–Ta from 3.88 to 2.44 Å", "S–Ta from 4.33 to 2.61 Å"], "largest_move_of_a_sheet_atom_A": 1.79, "cell_moment_muB": {"rev-vdW-DF2": 0.0, "r²SCAN+rVV10": 0.15, "RPBE": 0.49}, "work_function_of_the_upper_face_eV": 5.68, "energy_of_bending_the_sheet_alone_eV": 3.57}, "path": {"about": "From above to below, in rev-vdW-DF2, without the finer mesh. Energies count from the landing from above, and the images' include the smearing's entropy.", "steps": [{"minimum_eV": 0.0, "height_A": 1.88, "nearest_neighbours_A": {"S": [2.37, 2.49], "Ta": [2.52, 2.64, 3.34, 3.38]}}, {"hop": "not climbed, as it looked far lower than the highest"}, {"minimum_eV": -0.19, "height_A": 1.36, "nearest_neighbours_A": {"S": [2.37, 2.49, 2.52], "Ta": [2.57, 2.7, 3.22, 3.39]}}, {"hop": "climbed", "top_eV": 1.55, "images_height_A": [1.36, 1.31, 0.98, 0.77, 0.58, 0.62, 0.47], "images_eV": [-0.19, 0.33, 1.54, 1.24, 0.98, 0.74, 0.57], "images_cell_moment_muB": [0, 0, 0, 0, 0, 0, 0]}, {"minimum_eV": 0.56, "height_A": 0.47, "nearest_neighbours_A": {"S": [2.36, 2.36, 2.38, 2.44], "Ta": [2.57, 3.07, 3.29, 3.29]}}, {"hop": "climbed", "top_eV": 1.0, "images_height_A": [0.47, 0.53, 0.59, 0.65, 0.61, 0.75, 0.75, 0.56, 0.73], "images_eV": [0.57, 0.61, 0.67, 0.85, 1.01, 0.9, 0.78, 0.71, 0.67], "images_cell_moment_muB": [0, 0, 0, 0, 0, 0, 0, 0, 0]}, {"minimum_eV": 0.67, "height_A": 0.73, "nearest_neighbours_A": {"S": [2.27, 2.28, 2.41, 2.42], "Ta": [2.64, 2.94, 3.16, 3.19]}}, {"hop": "climbed", "top_eV": 2.04, "images_height_A": [0.73, 0.32, 0.48, -0.0, -0.28, -0.92, -1.44, -1.38, -1.47], "images_eV": [0.67, 1.08, 0.67, 0.96, 1.99, 2.05, 0.72, 0.31, -0.19], "images_cell_moment_muB": [0, 0, 0, 0, 0, 0, 0, 0, 0], "its_dips_relaxed": [{"minimum_eV": 0.09, "height_A": 0.3, "nearest_neighbours_A": {"S": [2.37, 2.41, 2.42, 2.42, 2.45], "Ta": [2.64, 3.02, 3.09, 3.27, 3.33]}}]}, {"minimum_eV": -0.19, "height_A": -1.47, "nearest_neighbours_A": {"S": [2.37, 2.49, 2.52], "Ta": [2.57, 2.7, 3.22, 3.39]}}, {"hop": "climbed", "top_eV": 0.23, "images_height_A": [-1.47, -1.49, -1.57, -1.74, -2.03], "images_eV": [-0.19, -0.17, -0.09, 0.23, 0.23], "images_cell_moment_muB": [0, 0, 0, 0, 0]}, {"minimum_eV": 0.22, "height_A": -2.03, "nearest_neighbours_A": {"S": [2.32, 2.35, 2.36], "Ta": [2.71, 2.71, 3.16]}}], "crosses_this_far_from_the_axis_A": 1.9, "higher_paths_tops_eV": [2.39]}, "structures": {"about": "Cartesian positions in Å, from rev-vdW-DF2, of the guest and of 24 of the sheet's atoms about its way.", "cell": [[13.302, 0.0, 0.0], [-6.651, 11.52, 0.0], [0.0, 0.0, 17.0]], "empty": ["Ta -1.92 1.11 -0.05", "S 0.00 0.00 -0.91", "Ta -3.37 3.79 0.00", "S -1.64 2.89 1.57", "S -1.68 2.93 -1.62", "Ta 1.60 -4.81 0.00", "Ta 0.00 -2.22 -0.06", "S 1.67 -2.86 1.57", "S 1.70 -2.92 -1.63", "Ta 1.93 1.11 -0.06", "S 3.31 -0.02 1.57", "S 3.38 -0.01 -1.63", "Ta 0.00 3.83 -0.02", "S 1.64 2.88 1.57", "S 1.68 2.93 -1.63", "Ta 3.33 -1.92 -0.02", "S -4.97 -2.87 1.56", "Ta -4.97 1.02 0.00", "S -3.32 -0.02 1.57", "S -3.37 -0.01 -1.62", "Ta -1.61 -4.81 0.00", "Ta -3.32 -1.92 -0.02", "S -1.67 -2.86 1.57", "S -1.70 -2.92 -1.63"], "landing_from_above": ["Mo -0.71 -0.71 1.74", "Ta -1.55 0.93 -0.15", "S 0.02 0.02 -1.83", "Ta -3.30 3.84 0.05", "S -1.60 2.79 1.53", "S -1.68 2.95 -1.61", "Ta 1.65 -4.71 0.04", "Ta -0.03 -1.91 -0.36", "S 1.50 -2.64 1.51", "S 1.77 -2.93 -1.69", "Ta 1.57 0.91 -0.08", "S 3.23 0.01 1.54", "S 3.35 0.03 -1.56", "Ta 0.02 3.78 -0.04", "S 1.63 2.79 1.54", "S 1.71 2.86 -1.58", "Ta 3.28 -1.91 -0.03", "S -4.97 -2.88 1.60", "Ta -4.99 0.94 0.08", "S -3.11 -0.05 1.65", "S -3.34 0.00 -1.54", "Ta -1.66 -4.80 -0.02", "Ta -3.34 -1.95 0.00", "S -1.67 -2.88 1.57", "S -1.77 -2.93 -1.69"], "landing_from_below": ["Mo -1.13 -0.67 -1.87", "Ta -2.02 1.04 0.04", "S 0.17 0.09 -0.10", "Ta -3.30 3.81 -0.08", "S -1.63 2.88 1.58", "S -1.59 2.79 -1.65", "Ta 1.64 -4.77 -0.08", "Ta -0.12 -2.28 0.05", "S 1.68 -2.86 1.58", "S 1.62 -2.77 -1.65", "Ta 2.14 1.24 0.39", "S 3.50 -0.12 1.74", "S 3.29 0.04 -1.48", "Ta -0.03 3.86 -0.01", "S 1.64 3.09 1.74", "S 1.68 2.83 -1.47", "Ta 3.32 -1.96 -0.01", "S -5.00 -2.89 1.51", "Ta -5.00 1.00 -0.07", "S -3.41 -0.08 1.58", "S -3.41 -0.08 -1.78", "Ta -1.64 -4.85 -0.06", "Ta -3.40 -1.96 -0.10", "S -1.78 -2.92 1.58", "S -1.78 -2.93 -1.77"], "deepest_minimum": ["Mo -0.70 -0.75 1.31", "Ta -1.94 1.08 -0.24", "S 0.07 0.00 -0.97", "Ta -3.35 3.84 -0.01", "S -1.64 2.84 1.51", "S -1.63 3.01 -1.66", "Ta 1.61 -4.77 -0.03", "Ta -0.10 -2.39 -0.58", "S 1.47 -2.63 1.42", "S 1.88 -2.91 -1.77", "Ta 1.89 1.08 0.13", "S 3.33 -0.04 1.68", "S 3.37 0.03 -1.51", "Ta 0.01 3.87 0.01", "S 1.61 2.91 1.66", "S 1.68 2.89 -1.52", "Ta 3.36 -1.91 0.01", "S -4.94 -2.86 1.58", "Ta -4.95 0.98 0.05", "S -3.07 -0.09 1.64", "S -3.43 -0.03 -1.69", "Ta -1.65 -4.87 -0.07", "Ta -3.35 -1.94 -0.07", "S -1.67 -2.91 1.45", "S -1.92 -3.03 -1.88"], "top_of_the_path": ["Mo -0.91 -0.86 -1.11", "Ta -2.03 1.09 0.43", "S 0.02 0.01 0.88", "Ta -3.36 3.81 0.20", "S -1.56 3.00 1.78", "S -1.71 2.82 -1.39", "Ta 1.65 -5.25 0.71", "Ta 0.38 -3.18 -0.90", "S 1.72 -2.89 1.05", "S 1.35 -1.18 -1.88", "Ta 1.82 0.96 -0.47", "S 3.29 -0.01 1.25", "S 3.72 0.20 -1.94", "Ta 0.00 3.85 -0.01", "S 1.68 2.72 1.35", "S 1.58 2.94 -1.77", "Ta 3.43 -1.80 -0.41", "S -5.02 -2.92 1.52", "Ta -5.01 0.96 0.06", "S -3.51 -0.15 1.76", "S -3.17 0.00 -1.53", "Ta -1.84 -4.90 0.00", "Ta -3.44 -1.99 -0.06", "S -1.35 -2.74 1.04", "S -1.89 -3.00 -1.89"]}, "run_times": ["relaxation with rev-vdW-DF2 in our DFT code (3 atoms): 9 s on 8 vCPUs (AMD EPYC).", "starting structures, relaxed by the learned potential PET-MAD-S 1.6 (47 atoms): 53 s on 4 vCPUs (AMD EPYC).", "rev-vdW-DF2 relaxations in our DFT code, with searches for lower electronic states, 28 runs (47 to 48 atoms): 70 to 1,017 s each on 16 vCPUs (AMD EPYC, Intel Xeon).", "a search for resting places and paths, by the learned potential PET-MAD-S 1.6 (48 atoms): 1,363 s on 8 vCPUs (AMD EPYC).", "rev-vdW-DF2 climbing elastic band in our DFT code, with a search for lower electronic states at its top, 10 runs (48 atoms): 216 to 1,158 s each on 16 vCPUs (AMD EPYC, Intel Xeon).", "single points in our DFT code, with searches for lower electronic states, by rev-vdW-DF2, r²SCAN+rVV10, RPBE, 6 runs (1 to 48 atoms): 28 to 6,074 s each on 16 vCPUs (AMD EPYC, Intel Xeon).", "single points in our DFT code, with searches for lower electronic states, by rev-vdW-DF2 (47 atoms): 96 s on 16 vCPUs (AMD EPYC).", "rev-vdW-DF2 relaxation of the solid metal in our DFT code (1 atoms): 11 s on 8 vCPUs (AMD EPYC)."]}